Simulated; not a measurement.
{"defect": "a dangling bond on C, backed by three Si", "passivant": "H", "place": "1.1 Å into the 4H-SiC from interface 2, the C face, (000-1), of 4H-SiC under Al₂O₃", "stack": "Al₂O₃ on 4H-SiC(0001)", "series": ["one dangling bond's passivants (at H172, a dangling bond on C, backed by three Si) in a stack of Al₂O₃ on 4H-SiC(0001), by the passivant", "H on the dangling bonds in a stack of Al₂O₃ on 4H-SiC(0001)"], "model": "The clean cell has 285 atoms and is 11.1 × 11.1 Å in the plane. It repeats 12 Å of 4H-SiC and 12 Å of amorphous Al₂O₃, with no vacuum. The cell is a periodic stack of 12 Å of 4H-SiC(0001), at its own r²SCAN lattice in the plane, and 12 Å of amorphous Al₂O₃, of about 3.1 g/cm³. The channel's two faces have 13 Si–O, 7 C–Al, 6 C–O, 2 C–H and 2 Si–H bonds. The film has just enough oxygen to close every shell. The learned potentials NEP89 and PET-MAD melted the film and cooled it over about 90 ps, with restraints that kept the faces' chosen bonds, the layers and a small dipole, and kept it from crystallising. It was chosen from several such quenches for a clean gap and a weak field in the channel, in r²SCAN. r²SCAN made and undid 12 defects in it, to let it settle, and relaxed its atoms and its period. A real interface has many local structures, and this is only one model. The disorder of so small a cell leaves a built-in field of about 0.9 V/nm in the film, in HSE06, which shifts its levels with depth.", "method": "Plane-wave PAW DFT in our DFT code, with waves that fade out about a cutoff of 510 eV and end at 561, the one k-point (¼, ¼, ¼) and 0.01 eV of Gaussian smearing. The meta-GGA r²SCAN and the screened hybrid HSE06 each relaxed all the atoms, at a fixed lattice. The learned potential PET-MAD, which knows no charge, relaxed 12 starts of the bare defect and 13 with the passivant, and proposed their forms. Rough neutral single points, and then the relaxed states' orbitals, suggested which charges could be stable with the Fermi level between about -1.6 and 3.2 eV on HSE06's scale below. No charge past ±4 was tried, nor past ±2 in a cell that differs from the clean one only by an O atom or an added H. r²SCAN relaxed the likeliest forms, and any that were built by rule, with the charge +1, 0 or −1 when bare and +2 or 0 with the passivant. In each charge that the passivated one held, it also relaxed any new form among the lowest two that another learned potential found from those forms and 32 or more distortions. HSE06 relaxed the lowest of them, and further starts. Each charge's lowest state was then solved again with a free spin and a search for lower electronic states. A charge counts only if it stays at the defect, and its periodic images are removed by this study's own solution of Komsa and Pasquarello's model for layered dielectrics. The single points are only of the charges that HSE06 holds. So small a cell can't show a shallow level. A layer's band edges are calculated apart, in the same functional on a k-mesh, and lined up by the potential at its inner atoms. They are the bulk material's, and lack a thin layer's confinement, though a monolayer's are those of the lone sheet. A crystal's have r²SCAN's shift from spin–orbit coupling, which nothing else has, and a glass's lie in the tails of its bands. No energy has vibrations or temperature.", "known_errors": "Against 10 measured activation energies of H₂'s reaction with dangling bonds and of the H's loss, with zero-point terms, HSE06 was 0.35 eV off on average (16% of their size). That missed our marks, but beat predicting no change between like cases. The others' mean misses were: HISS 0.36 eV (17%), r²SCAN 0.39 eV (18%). At the Si and Ge of a channel, its barriers counted from H₂ in the gas were on average 0.33 eV too low (21%), and its energies to free an H atom 0.48 eV too high (18%). Some of the measured barriers count from H₂ dissolved in the oxide, which could move that first error by 0.1 eV (6%) either way. Those are all in Si, SiGe, SiC or SiO₂, and no other material's, passivant's or step's energy was checked. r²SCAN's anharmonic X–H stretches were on average 2.6% from 12 measured ones, some of them on free surfaces. That failed our check, as it did no better between like cases than predicting no change. Against 10 measured levels of dangling bonds at Si and SiC under SiO₂, HSE06 was 0.58 eV off on average (28% of the gap). That failed our check, as it did no better between like cases than predicting no change. On Si its +1/0 levels were on average 0.31 eV too low (28%), and its 0/−1 levels 0.13 eV too high (12%). On SiC those of a C adatom over a second-layer C, which may not be the measured centre, were 2.01 eV too high (62%). On the hollow site, which was tried afterwards, its +1/0 level was 0.43 eV too low (13%), and its 0/−1 level 0.92 eV too high (28%). Against 46 measured levels of main-group defects in bulk crystals, placed in the middle of such stacks' channels, HSE06 gave a value for 43, and was 0.13 eV off on average (7% of the gap). That missed our marks, but beat predicting no change between like cases. Against 24 measured levels of transition metals placed likewise, HSE06 was 0.18 eV off on average (13% of the gap). That passed our check. Against 9 measured levels in insulators, which are less surely assigned, HSE06 gave a value for 7, and was 0.54 eV off on average (8% of the insulator's calculated gap), mostly too low. That missed our marks, but beat predicting no change between like cases. Against 36 measured valence offsets at insulators, HSE06 was 0.73 eV off on average (36% of their size), mostly too low. That missed our marks, but beat predicting no change between like cases. HSE06's isotropic hyperfine couplings were a median of 22% from 9 measured ones. That missed our marks, but beat predicting no change between like cases. This stack's HSE06 barrier for holes from 4H-SiC into amorphous Al₂O₃, at its (0001) face, is 0.25 eV (14%) under one laboratory's measurement. This stack's HSE06 barrier for electrons from 4H-SiC into amorphous Al₂O₃, at its (0001) face, is 0.89 eV (57%) under one laboratory's measurement. A 4×4 k-mesh moved r²SCAN's formation energies of seven defects by up to 0.03 eV (about 1%) in a stack on Si that is 12 Å wide, and a Si vacancy's by 0.18 eV (about 5%) in one of 11 Å. The search for forms had one round unless the method says two, and it can miss a lower one, above all in a glass. After one round, a harder search put some charge over 0.1 eV lower in r²SCAN in 18 of 70 random defects, by 0.55 eV on average (19% of those formation energies) and up to 1.3. After two, a third round did so in 8 of 50 others, by 0.47 eV on average (23% of those formation energies) and up to 1.0. A state with fewer than two unpaired electrons had our DFT code's light search for lower electronic states, and its standard one lowered none of 180 such states. In 139 defects, VASP's r²SCAN levels on the same structures differed by 0.02 eV on average (0.8% of the first layer's HSE06 gap). In 73 cases drawn at random, a wider search from another seed found a passivated form over 0.1 eV lower in r²SCAN for 21, by up to 3.44 eV (74% of its binding energy). In 69 cases, VASP's r²SCAN binding energy on the same structures differed by 0.03 eV on average (0.5%).", "notes": ["The passivated site is the clean stack's own, which was built round this H.", "In each charge the search preferred forms in which the passivant stays as a cap on that atom. One with other bonds can be lower.", "The lone interstitial: In HSE06's charge +1 it brings the new bonds C69–H286 and Si84–H286. In HSE06's charge −1 it brings the new bonds Si50–H286, Si51–H286 and Si54–H286.", "In HSE06 the conduction band of amorphous Al₂O₃ reaches into the gap of 4H-SiC, to 2.97 eV, so a level or a Fermi level over that lies in that band.", "Bare: At a level outside the gap of 4H-SiC, one of the two charges would in time give its carrier to those bands. It stays at the defect here, since this thin cell's gap is wider or its own atoms hold it.", "With the passivant: Other charges were tried only in r²SCAN, which gave none that HSE06 took up. This cell can't show a shallow level."], "conventions": "Edges, levels and orbitals count from each functional's own valence edge of 4H-SiC, where that layer comes nearest to the bare defect, though a lone interstitial inside that layer counts from the edge at its own place. A built-in field makes that edge vary with depth, which moves any energy that changes the charge. A binding energy is what it takes to remove the passivant, and a reaction energy is negative where passivation gives energy off. An energy at an edge or at mid-gap has the Fermi level there in 4H-SiC, and each defect in its lowest held charge. Atoms keep their numbers in the clean stack, added ones follow those, and z runs across the layers. Each near atom is at its periodic image nearest the defect, so a bond may cross the cell's edge. An IAO charge is an atom's charge in our DFT code's intrinsic atomic orbitals.", "band_edges_eV": {"HSE06": {"4H-SiC": {"valence": 0.0, "conduction": 3.13}, "amorphous Al₂O₃": {"valence": -2.47, "conduction": 2.97}}, "HISS": {"4H-SiC": {"valence": 0.0, "conduction": 3.67}, "amorphous Al₂O₃": {"valence": -2.8, "conduction": 3.71}}, "TASK": {"4H-SiC": {"valence": 0.0, "conduction": 2.96}, "amorphous Al₂O₃": {"valence": -2.29, "conduction": 3.83}}, "r²SCAN": {"4H-SiC": {"valence": 0.0, "conduction": 2.6}, "amorphous Al₂O₃": {"valence": -2.04, "conduction": 2.34}}, "G₀W₀ from HSE06, in the bulk crystal, on HSE06's scale, with no like correction to the defect's levels": {"known_error": "G₀W₀'s edges aren't shown to be better than the hybrids'. It has no vertex terms or vibrations, its gap of Si is 1.41 eV, or 26% over the 1.12 measured at room temperature, and a start from r²SCAN made seven crystals' gaps 6 to 15% narrower.", "4H-SiC": {"valence": -0.68, "conduction": 3.01}}}, "binding_energy_eV": {"against a free H atom": {"with both in charge 0": {"HSE06": 4.21, "HISS": 4.25, "r²SCAN": 4.16}, "at the valence edge": {"HSE06": 4.21, "HISS": 4.25, "r²SCAN": 4.16}, "at mid-gap": {"HSE06": 3.91, "HISS": 4.12, "r²SCAN": 3.79}, "at the conduction edge": {"HSE06": 2.34, "HISS": 2.28, "r²SCAN": 2.49}}, "against interstitial H, as found at one place 4.8 Å into the 4H-SiC": {"at the valence edge, where HSE06 gives that the charge +1": {"HSE06": 2.53, "r²SCAN": 2.84}, "at mid-gap, where HSE06 gives that the charge +1": {"HSE06": 3.79, "r²SCAN": 3.77}, "at the conduction edge, where HSE06 gives that the charge −1": {"HSE06": 1.08, "r²SCAN": 1.28}}}, "reaction_energy_at_mid-gap_eV": {"exchanging atoms with H₂ molecules": {"HSE06": -1.65, "HISS": -1.86, "r²SCAN": -1.46}}, "effect on the gap of 4H-SiC": {"bare, it has a deep level in the gap; with the passivant, it is neutral across the gap": ["HSE06", "HISS", "r²SCAN"]}, "lowest_held_charges_as_the_Fermi_level_rises_through_that_gap": {"bare": {"HSE06": ["0", "−1"], "HISS": ["0", "−1"], "TASK": ["0", "−1"], "r²SCAN": ["0", "−1"]}, "passivated": {"HSE06": ["0"], "HISS": ["0"], "r²SCAN": ["0"]}}, "charge_transition_levels_eV": {"bare": {"+1/0": {"HSE06": -0.11, "HISS": -0.06, "TASK": -0.37}, "0/−1": {"HSE06": 1.27, "HISS": 1.71, "TASK": 0.77, "r²SCAN": 0.94}}, "passivated": "No deep level was found."}, "agreement_of_the_functionals": {"spread_of_the_binding_energy_at_mid-gap": "0.33 eV, or 8% of HSE06's binding energy", "all_give_the_reaction_with_the_elements_one_sign": true, "all_give_one_effect_on_the_gap": true}, "bare_at_mid-gap_in_HSE06": [{"charge": "−1", "net_spin_moment_mu_B": 0, "atoms": [{"atom": "C14", "bonds_angstrom": {"Si28": 1.824, "Si26": 1.85, "Si29": 1.853, "Al261": 2.332}, "bond_angles_degrees": [72.5, 107.5, 108.7, 108.9, 114.3, 134.2], "iao_charge": -1.11, "iao_charge_in_the_clean_stack": -0.97}], "new_bonds_angstrom": {"C14–Al261": 2.33, "O256–Al261": 2.27}, "largest_move_of_a_host_atom_angstrom": {"within 5 Å": 0.64, "beyond": 0.22}, "localised_orbitals": [{"eV": 0.4, "spin": "both", "filling": 1.0, "share_on_the_near_atoms": 0.59, "largest_shares": {"C14": 0.23, "C3": 0.05, "O168": 0.04}}], "included_correction_for_periodic_images_eV": 0.11}], "passivated_in_HSE06": [{"charge": "0", "net_spin_moment_mu_B": 0, "atoms": [{"atom": "C14", "bonds_angstrom": {"H172": 1.09, "Si28": 1.865, "Si29": 1.867, "Si26": 1.87}, "bond_angles_degrees": [104.4, 108.1, 109.4, 110.1, 110.4, 114.1], "iao_charge": -0.97, "iao_charge_in_the_clean_stack": -0.97}, {"atom": "H172", "bonds_angstrom": {"C14": 1.09}, "iao_charge": 0.18, "iao_charge_in_the_clean_stack": 0.18}], "distances_across_the_defect_angstrom": {"C14–H172": 1.09}, "largest_move_of_a_host_atom_angstrom": {"within 5 Å": 0.0, "beyond": 0.0}, "included_correction_for_periodic_images_eV": 0.0, "near_atoms_angstrom": {"H172": [0.03, 0.02, -0.54], "C14": [-0.03, -0.02, 0.54], "Si29": [0.43, 1.7, 1.1], "Si26": [-1.75, -0.55, 1.02], "Si28": [1.22, -1.26, 1.17], "O266": [-0.45, -1.57, -2.14], "Al261": [1.14, -2.05, -1.42], "O256": [1.33, 0.58, -2.43], "O168": [2.63, -1.0, -0.93], "C3": [2.9, -0.77, 0.48], "C15": [-0.81, 2.91, 0.37], "O190": [-1.42, 1.13, -2.45], "C13": [0.84, -2.92, 0.34], "O173": [-0.34, 2.87, -1.03], "Al249": [1.39, 2.26, -1.63], "Al193": [-0.27, 0.03, -3.24], "C41": [-1.75, -0.53, 2.91], "C44": [0.4, 1.71, 2.96], "C43": [1.23, -1.26, 3.0]}}], "hydrogen's_vibrations_in_r²SCAN": {"charge": "0", "stretches_with_only_that_bond's_atoms_moving_per_cm": [{"bond": "C14–H172", "length_angstrom": 1.09, "with_H": {"harmonic": 3101, "anharmonic_fundamental": 2987}, "with_D": {"harmonic": 2277, "anharmonic_fundamental": 2215}}], "harmonic_modes_of_its_H_with_all_other_atoms_held_per_cm": [884, 956, 2999], "their_zero_point_energy_eV": {"H": 0.3, "D": 0.212}}, "higher_forms_with_the_passivant": {"charge 0": {"r²SCAN": [{"eV_higher": 0.35, "net_spin_moment_mu_B": 0, "new_bonds_angstrom": {"O166–Al249": 1.95, "O256–Al261": 2.0}, "broken_bonds_angstrom": {"Al249–O256": 3.01}}]}}, "charges_tried_and_not_held_with_the_passivant": {"r²SCAN": {"+2": "a hole lay in the stack's own filled states, wholly or in part"}}, "run_times": ["r²SCAN relaxation in our DFT code, 28 runs (284 to 286 atoms): 49 to 520 s each on 16 vCPUs (AMD EPYC, AMD EPYC 9755, Intel Xeon, Intel Xeon 6975P-C, Intel Xeon Platinum 8488C).", "search of the defect's forms with the learned potential PET-MAD, 4 runs (284 to 286 atoms): 427 to 596 s each on 16 vCPUs (AMD EPYC, Intel Xeon).", "r²SCAN single point with a search for lower states in our DFT code, 5 runs (284 to 285 atoms): 80 to 241 s each on 16 vCPUs (AMD EPYC, AMD EPYC 9755, Intel Xeon).", "r²SCAN rough single points on the proposed forms in our DFT code, 10 runs (284 to 286 atoms): 80 to 120 s each on 16 vCPUs (AMD EPYC, AMD EPYC 9755, Intel Xeon, Intel Xeon 6975P-C).", "HSE06 relaxation in our DFT code, 10 runs (284 to 286 atoms): 221 to 626 s each on 16 vCPUs (AMD EPYC, AMD EPYC 9755, Intel Xeon, Intel Xeon 6975P-C, Intel Xeon Platinum 8488C).", "HSE06 single point with a search for lower states in our DFT code, 4 runs (284 to 285 atoms): 27 to 33 s each on one H200.", "HISS single point with a search for lower states in our DFT code, 4 runs (284 to 285 atoms): 41 to 77 s each on one H200.", "TASK single point with a search for lower states in our DFT code, 4 runs (284 to 285 atoms): 85 to 245 s each on 16 vCPUs (AMD EPYC, Intel Xeon).", "relaxations with a learned potential, and not DFT, 7 runs (285 to 286 atoms): 7 to 16 s each on one shared H100.", "HSE06 single point with a search for lower states in our DFT code (285 atoms): 495 s on 32 vCPUs (AMD EPYC).", "HISS single point with a search for lower states in our DFT code (285 atoms): 1,143 s on 32 vCPUs (AMD EPYC 9755).", "r²SCAN displacements of hydrogen in our DFT code (285 atoms): 584 s on 16 vCPUs (Intel Xeon).", "r²SCAN relaxation in our DFT code, 2 runs (286 atoms): 12 to 14 s each on one H100.", "r²SCAN single point with a search for lower states in our DFT code, 3 runs (286 atoms): 10 to 15 s each on one H100.", "HSE06 single point with a search for lower states in our DFT code, 3 runs (286 atoms): 30 to 42 s each on one H100."]}